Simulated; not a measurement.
{"formula": "SrGe5Br12", "space_group": "C2/m", "property": "relaxed structure and formation energy", "method": {"name": "r²SCAN+rVV10", "program": "dft", "known_error": "On layered crystals in our tests, it missed measured formation enthalpies by 0.08 eV per atom and volumes by 1.9% on average. Its competing phases and elements may have used any of our builds. Put on one zero, their energies agreed within 0.13 meV per atom in nine of ten, but about one magnetic run in fifty ended in another state."}, "notes": ["A learned potential took the relaxation's first steps, and DFT finished it. No distortion of lower symmetry was looked for, except any that an order of spins or orbitals brings, so the crystal may be unstable against one.", "The hull is built from a list of measured and predicted phases of these elements, in the same method. Most of those were relaxed by a learned potential and then loosely by DFT, which in a few left the potential's cell as it was.", "A label such as Ge1 counts that element's sites, in the structure's order.", "Our list of phases has no other structure of this formula, so none was compared.", "The gap of a halide in r²SCAN+rVV10 is typically 25 to 35% too narrow, by our tests."], "caution": "Some of these results are doubtful; see the notes after them.", "values": {"formation_energy_eV_per_atom": -0.842, "energy_above_hull_meV_per_atom": 31, "cohesive_energy_eV_per_atom": 3.07, "band_gap_eV": 2.42, "density_g_per_cm3": 4.29, "volume_Å3_per_atom": 30.28, "magnetic_order": "none", "dimensions_of_bonding": 2, "is_polar": false, "nearest_neighbours_Å": {"Ge–Br": 2.81, "Sr–Br": 3.01}, "neighbours": {"Sr": "6 Br at 3.01 Å [SrBr₆ octahedron]", "Ge1, Ge2 and Ge3": "6 Br at 2.81 to 2.85 Å [GeBr₆ octahedron, angles 87 to 95°]", "Br1 and Br3": "3 Ge at 2.82 to 2.85 Å", "Br2 and Br4": "2 Ge at 2.81 Å and 1 Sr at 3.01 Å"}, "lowest_mixture_of_other_formulas": [{"formula": "GeBr2", "space_group": "P2_1/c", "share_of_atoms": 0.833, "formation_energy_eV_per_atom": -0.563, "structure_is_from": "the Materials Project"}, {"formula": "SrBr2", "space_group": "P4/n", "share_of_atoms": 0.167, "formation_energy_eV_per_atom": -2.424, "structure_is_from": "the Materials Project"}], "energy_above_that_mixture_meV_per_atom": 31}, "structure": {"cell": {"a": 7.063, "b": 12.235, "c": 12.833, "beta": 100.57}, "sites": [["Sr", "2a", 0, 0, 0], ["Ge", "2d", 0, 0.5, 0.5], ["Ge", "4g", 0, 0.3333, 0], ["Ge", "4h", 0, 0.167, 0.5], ["Br", "4i", 0.1256, 0, 0.3742], ["Br", "4i", 0.3129, 0, 0.8694], ["Br", "8j", 0.125, 0.3329, 0.3764], ["Br", "8j", 0.2217, 0.1783, 0.1305]], "relaxed_in": "r²SCAN+rVV10", "before_relaxation": {"source": "a calculated one from the Alexandria database", "space_group": "C2/m", "cell": {"a": 7.184, "b": 12.476, "c": 14.112, "beta": 90.08}, "sites": [["Sr", "2a", 0, 0, 0], ["Ge", "2d", 0, 0.5, 0.5], ["Ge", "4g", 0, 0.3333, 0], ["Ge", "4h", 0, 0.1667, 0.5], ["Br", "4i", 0.1661, 0, 0.3889], ["Br", "4i", 0.3561, 0, 0.8835], ["Br", "8j", 0.166, 0.3333, 0.3894], ["Br", "8j", 0.1778, 0.178, 0.1163]]}}, "notes_on_the_results": {"notes": ["Through its 6 Br, Sr shares edges with 6 Ge. Through their 6 Br, Ge1 and Ge3 each share edges with 6 Ge. Through its 6 Br, Ge2 shares edges with 3 Sr and 3 Ge.", "The strongest bonds, judged by their lengths, form layers, and the shortest contact between those is Br–Br at 3.85 Å.", "The formation energy is relative to fcc Sr (ferromagnetic in r²SCAN+rVV10, unlike the real metal; the moments lower that metal by about 8 meV per Sr atom), diamond Ge and solid Br₂.", "No moments survive from a start with parallel spins.", "Whether the band gap is direct is left open, since the calculated cell is nearly 3 copies of a smaller one, whose bands it folds together."]}, "run_times": {"relaxation_and_ground_state": ["The learned potential PET-MAD, first guess at the structure, which DFT may not use (18 atoms): 9 s on 4 vCPUs (AMD EPYC).", "r²SCAN+rVV10 single point (18 atoms, 16 k-points, spin-polarised): 13 s on 16 vCPUs (Intel Xeon).", "r²SCAN+rVV10 relaxation, 3 runs (18 atoms): from 9 s (24 k-points, 2 steps) to 21 s (75 k-points, 2 steps) on 16 vCPUs (Intel Xeon), summing to 41 s.", "r²SCAN+rVV10 single point with band energies, 2 runs (18 atoms, 24 k-points): 11 s (bands at 55 k-points) and 19 s (bands at 37 k-points) on 16 vCPUs (Intel Xeon).", "Together these used 23 vCPU-minutes."]}}